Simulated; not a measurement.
{"formula": "Na4Sc3PaSe8", "space_group": "R-3m", "property": "relaxed structure and formation energy", "method": {"name": "r²SCAN", "program": "dft", "known_error": "On compounds of Pa to Cm in our tests, with or without rVV10, it missed over 50 measured formation enthalpies by 0.07 to 0.08 eV per atom and 147 volumes by 2.2% on average. Its competing phases and elements may have used any of our builds. Put on one zero, their energies agreed within 0.13 meV per atom in nine of ten, but about one magnetic run in fifty ended in another state."}, "notes": ["A learned potential took the relaxation's first steps, and DFT finished it. No distortion of lower symmetry was looked for, except any that an order of spins or orbitals brings, so the crystal may be unstable against one.", "The values with spin–orbit coupling rest on a further run, with no atom moved and the spins started along c. All the others leave it out. With Pa to Cm we haven't tested the coupling's effect on the formation energy against measurement, and it can differ much between functionals and between programs.", "The hull is built from a list of measured and predicted phases of these elements, in the same method. Most of those were relaxed by a learned potential and then loosely by DFT, which in a few left the potential's cell as it was.", "In our tests the cohesive energies of 22 transition metals missed by 0.4 eV per atom on average, and a compound carries its elements' errors in proportion.", "In our tests the cohesive energies of Th to Cm missed by up to 1 eV per atom.", "The states at the Fermi level are averaged over about 0.1 eV.", "A label such as Na1 counts that element's sites, in the structure's order.", "Our list of phases has no other structure of this formula, so none was compared.", "Few compounds of Pa have been made, so a missing competing phase is likelier than usual.", "A partly filled 5f shell has several states in r²SCAN, and a calculation can end in one that is up to 0.1 eV per atom above the lowest, with another gap and another ranking of the magnetic orders.", "The moments on protactinium are the spins alone, without the orbital moment, which opposes the spin and is usually as large or larger. The real moments on protactinium, and their order, may be quite different, or they may vanish.", "Protactinium has no stable isotope, so this crystal is radioactive.", "r²SCAN can give a metal moments that are too large, or that the real one lacks, and can choose the wrong order."], "values": {"formation_energy_eV_per_atom": -1.747, "energy_above_hull_meV_per_atom": 22, "cohesive_energy_eV_per_atom": 4.43, "band_gap_eV": 0.0, "states_at_fermi_level_per_eV_per_atom": 0.52, "unenhanced_sommerfeld_coefficient_mJ_per_K2_per_mol_of_atoms": 1.22, "density_g_per_cm3": 4.73, "volume_Å3_per_atom": 23.9, "magnetic_order": "antiferromagnetic", "kind_of_order_is_decided_in_this_method": true, "net_moment_μB_per_formula_unit": 0.0, "formation_energy_with_spin_orbit_eV_per_atom": -1.747, "band_gap_with_spin_orbit_eV": 0.0, "dimensions_of_bonding": 3, "is_polar": false, "nearest_neighbours_Å": {"Sc–Se": 2.76, "Pa–Se": 2.86, "Na–Se": 2.92}, "neighbours": {"Na1": "6 Se at 2.92 Å [NaSe₆ octahedron, angles 83 to 97°]", "Na2": "6 Se (4 at 3.01 and 2 at 3.02 Å) [NaSe₆ octahedron, angles 83 to 97°]", "Sc": "6 Se at 2.76 Å [ScSe₆ octahedron]", "Pa": "6 Se at 2.86 Å [PaSe₆ octahedron]", "Se1": "3 Sc at 2.76 Å and 3 Na at 3.02 Å", "Se2": "2 Sc at 2.76 Å, 1 Pa at 2.86 Å and 3 Na (1 at 2.92 and 2 at 3.01 Å)"}, "shortest_distances_of_other_pairs_Å": {"Na–Na": 3.99, "Sc–Sc": 3.99, "Sc–Pa": 3.99}, "lowest_mixture_of_other_formulas": [{"formula": "NaScSe2", "space_group": "R-3m", "share_of_atoms": 0.75, "formation_energy_eV_per_atom": -1.843, "structure_is_by_analogy": true}, {"formula": "Na2PaSe3", "space_group": "C2/m", "share_of_atoms": 0.188, "formation_energy_eV_per_atom": -1.61, "structure_is_from": "OQMD"}, {"formula": "PaSe", "space_group": "C2/m", "share_of_atoms": 0.062, "formation_energy_eV_per_atom": -1.359, "structure_is_by_analogy": true}], "energy_above_that_mixture_meV_per_atom": 22}, "structure": {"cell": {"a": 7.985, "c": 20.776}, "sites": [["Na", "3a", 0, 0, 0], ["Na", "9e", 0.5, 0, 0], ["Sc", "9d", 0.5, 0, 0.5], ["Pa", "3b", 0, 0, 0.5], ["Se", "6c", 0, 0, 0.2394], ["Se", "18h", 0.1609, 0.8391, 0.0908]], "relaxed_in": "r²SCAN", "before_relaxation": {"source": "a calculated one from the Alexandria database", "space_group": "R-3m", "cell": {"a": 7.976, "c": 21.063}, "sites": [["Na", "3a", 0, 0, 0], ["Na", "9e", 0.5, 0, 0], ["Sc", "9d", 0.5, 0, 0.5], ["Pa", "3b", 0, 0, 0.5], ["Se", "6c", 0, 0, 0.2391], ["Se", "18h", 0.162, 0.838, 0.0913]]}}, "notes_on_the_results": {"notes": ["Through its 6 Se, Na1 shares edges with 6 Na and 6 Sc, and corners with 6 Pa. Through its 6 Se, Na2 shares edges with 6 Na, 4 Sc and 2 Pa, and corners with 6 Sc. Through its 6 Se, Sc shares edges with 6 Na, 4 Sc and 2 Pa, and corners with 6 Na. Through its 6 Se, Pa shares edges with 6 Na and 6 Sc, and corners with 6 Na.", "The formation energy is relative to bcc Na, hcp Sc (ferromagnetic in r²SCAN, unlike the real metal; the moments lower that metal by about 40 meV per Sc atom), tetragonal Pa and trigonal Se.", "Its Fermi level lies about 0.5 eV above a gap of about 1.7 eV, with 4 electrons between them for every 32 atoms. r²SCAN puts the filled 5f levels of protactinium too high and the empty ones too low, which can close a gap."]}, "run_times": {"relaxation_and_ground_state": ["The learned potential PET-MAD, first guess at the structure, which DFT may not use (16 atoms): 15 s on 4 vCPUs (AMD EPYC).", "r²SCAN single point (16 atoms, 3×3×3 k-mesh, spin-polarised): 86 s on 4 vCPUs (Intel Xeon).", "r²SCAN relaxation, 5 runs (spin-polarised): from 33 s (16 atoms, 5×5×5 k-mesh, 5 steps) to 3.8 min (32 atoms, 64 k-points, 4 steps) on 16 vCPUs (Intel Xeon), summing to 11 min.", "r²SCAN single point, 2 runs (16 atoms, light settings): 18 s (108 k-points) and 28 s (50 k-points, spin-polarised) on 4 vCPUs (Intel Xeon).", "r²SCAN single point, 12 runs (spin-polarised): from 9 s (16 atoms, 108 k-points, light settings) to 4.7 min (32 atoms, 288 k-points) on 16 vCPUs (Intel Xeon), summing to 16 min.", "r²SCAN single point with band energies (32 atoms, 288 k-points, bands at 102 k-points, spin-polarised): 7.1 min on 16 vCPUs (Intel Xeon).", "r²SCAN single point with density of states (32 atoms, 30 k-points, 240-point k-mesh for the density of states, spin-polarised): 1.9 min on 16 vCPUs (Intel Xeon).", "r²SCAN+SOC single point with density of states (32 atoms, 30 k-points, 240-point k-mesh for the density of states): 4.9 min on 16 vCPUs (Intel Xeon).", "Together these used 11 vCPU-hours."]}}